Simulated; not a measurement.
{"formula": "Ba3ReO5Cl2", "space_group": "Cmcm", "property": "altermagnetism and spin splitting", "method": {"name": "r²SCAN", "program": "dft", "known_error": "Its classing of a given order agreed with a second analysis for all 137 antiferromagnets in our tests, so it is as sure as the calculated order and structure."}, "notes": ["These values belong to the calculated collinear order, which may well not be the real one, and another order would have others.", "The values leave out spin–orbit coupling.", "The remaining notes are on the crystal's structure and ground state.", "The magnetic orders were compared without spin–orbit coupling, which is strong on Re, and can change which is lowest.", "r²SCAN can choose the wrong magnetic order, or give one to a crystal that really has none."], "caution": "The crystal's structure or ground state is in some doubt; see the notes after the results.", "structure": {"cell": {"a": 5.808, "b": 13.97, "c": 11.478}, "sites": [["Ba", "4c", 0, 0.0986, 0.25], ["Ba", "8f", 0, 0.3477, 0.0422], ["Re", "4c", 0, 0.763, 0.25], ["O", "4c", 0, 0.8854, 0.25], ["O", "16h", 0.2217, 0.2771, 0.6374], ["Cl", "4a", 0, 0, 0], ["Cl", "4c", 0, 0.506, 0.25]], "relaxed_in": "r²SCAN", "starting_structure": "a calculated one from the Open Quantum Materials Database"}, "values": {"is_altermagnet": false, "largest_spin_moment_within_a_sphere_μB": 0.34}, "ground_state": {"method": "r²SCAN", "program": "dft", "energy_above_hull_meV_per_atom": 0, "magnetic_order": "antiferromagnetic"}, "notes_on_the_results": {"notes": ["In the calculated order, spins are opposed in all of the Re–Re pairs at 5.81 Å and in half at 6.44 Å. The real crystal's pattern can be another.", "It isn't an altermagnet, since a translation takes one spin's atoms to the other's, which makes the two spins' bands the same at every k-point. None of the orders that were searched is one.", "The remaining notes are on the crystal's structure and ground state.", "Without a U, the gap in r²SCAN of a compound with moments on an open d shell can be several times too narrow."]}}